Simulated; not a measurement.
{"formula": "Sr3Al2As4", "space_group": "C2/c", "property": "spin–orbit splittings at the band edges", "method": {"name": "r²SCAN with spin–orbit coupling", "program": "dft", "known_error": "In our tests on 11 semiconductors with no atom heavier than tellurium, r²SCAN's split-off energies were typically 5% under the measured ones (in Carrier and Wei, arXiv:cond-mat/0403409), while its gaps are usually too narrow, and its spin splittings have had only one test against measurement (Sakano et al., arXiv:1205.3005)."}, "notes": ["The bands, and so the gap, were made self-consistent with spin–orbit coupling, with no atom moved.", "The crystal has an inversion, which with time reversal keeps every level twofold, so no band's spins are split.", "The remaining notes are on the crystal's structure and ground state.", "The gap in r²SCAN+rVV10 is typically 20 to 30% too narrow, by our tests."], "caution": "Some of these results are doubtful; see the notes after them.", "values": {"r²SCAN_gap_without_the_coupling_eV": 1.52, "r²SCAN_gap_with_the_coupling_eV": 1.49, "valence_top_at": "Γ", "conduction_bottom_at": "Γ", "valence_spin_splitting_meV": 0, "valence_spin_splitting_coefficient_α_eV_Å": 0, "conduction_spin_splitting_meV": 0, "conduction_spin_splitting_coefficient_α_eV_Å": 0}, "structure": {"cell": {"a": 13.5, "b": 10.442, "c": 6.806, "beta": 90.48}, "sites": [["Sr", "4e", 0, 0.0982, 0.25], ["Sr", "8f", 0.1221, 0.3704, 0.5381], ["Al", "8f", 0.205, 0.1234, 0.9189], ["As", "8f", 0.116, 0.3245, 0.0245], ["As", "8f", 0.159, 0.0822, 0.5741]], "relaxed_in": "r²SCAN+rVV10", "starting_structure": "a calculated one from the Materials Project"}, "ground_state": {"method": "r²SCAN+rVV10", "program": "dft", "energy_above_hull_meV_per_atom": 0, "magnetic_order": "none"}, "notes_on_the_results": {"notes": ["Without the coupling, the valence edge at Γ has three levels within 470 meV. With it, the second pair of levels there lies 402 meV lower than the first, and the third 618 meV lower. The closest fit to one threefold level has a split-off energy of 279 meV. That doesn't count as a value, since levels so far apart may be unrelated, and fit by chance.", "Without the coupling, the conduction edge isn't a threefold level that lies clear of the other bands, so it gets no split-off energy."]}, "run_times": {"this_property": ["r²SCAN single point (18 atoms, 24 k-points): 7 s on 4 vCPUs (AMD EPYC).", "r²SCAN single point (18 atoms, 90 k-points): 14 s on 16 vCPUs (AMD EPYC).", "r²SCAN single point with band energies (18 atoms, 24 k-points, bands at 64 k-points): 16 s on 16 vCPUs (AMD EPYC).", "r²SCAN single point with band energies (18 atoms, 24 k-points, bands at 5 k-points): 12 s on 4 vCPUs (AMD EPYC).", "r²SCAN+SOC single point with band energies (18 atoms, 24 k-points, with a search for the band edges over many further k-points): 24 s on 16 vCPUs (AMD EPYC).", "Together these used 16 vCPU-minutes."]}}